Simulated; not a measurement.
{"formula": "RbKS", "space_group": "Pnma", "property": "vacancy", "of": {"defect": "S vacancy", "charge": 0}, "method": {"name": "r²SCAN+rVV10 supercell, relaxed in a fixed cell", "program": "dft", "known_error": "In 25 pure metals the vacancy's energy was 0.3 eV from the measured one on average and up to 1.1 eV off, and five vacancies other than O's in compounds with a gap were 0.2 to 1.1 eV too low; no alloy or metallic compound was checked, and of magnetic compounds only two oxides, whose O vacancies were 0.3 and 0.9 eV too high."}, "notes": ["It is in a supercell of 72 atoms that repeats every 12.4 Å.", "In the compound the chemical potential of S is at most its element's, and wherever it is lower, the vacancy costs less by as much.", "Only the neutral defect was calculated, though in a crystal with a gap a charged one may cost less.", "The remaining notes are on the crystal's structure and ground state.", "The gap in r²SCAN+rVV10 is typically 20 to 30% too narrow, by our tests."], "caution": "The crystal's structure or ground state is in some doubt; see the notes after the results.", "structure": {"cell": {"a": 8.135, "b": 4.977, "c": 9.38}, "sites": [["Rb", "4c", 0.0209, 0.25, 0.1821], ["K", "4c", 0.1502, 0.25, 0.576], ["S", "4c", 0.2635, 0.25, 0.8923]], "relaxed_in": "r²SCAN+rVV10", "starting_structure": "a calculated one from the Materials Project"}, "values": {"formation_energy_with_its_atom_put_in_its_element_eV": 4.66, "the_same_with_no_atom_moved_eV": 4.77, "element_as": "orthorhombic S₈ (space group Fddd)", "change_of_net_moment_muB": 0.0}, "ground_state": {"method": "r²SCAN+rVV10", "program": "dft", "energy_above_hull_meV_per_atom": 0, "magnetic_order": "none"}, "notes_on_the_results": {"notes": ["Relaxing moves the nearest atoms: 4 K by between 0.04 Å inwards and 0.14 Å outwards; 5 Rb by 0.17 Å outwards.", "The crystal's gap in r²SCAN+rVV10 is 2.90 eV, and the vacancy leaves 2.0 electrons in it, about 2.3 eV above the valence band.", "A learned potential (PET-OMat) gave DFT its first guess, and found no other low minimum by pushing the atoms around this vacancy.", "The remaining notes are on the crystal's structure and ground state.", "Learned potentials relaxed some other structures of this formula and put them higher, and DFT didn't calculate them, so one may still be lower."]}, "run_times": {"this_property": ["The learned potential PET-OMat, relaxations of a supercell with a vacancy (71 atoms, 1 defect position): 29 s on 16 vCPUs (AMD EPYC).", "r²SCAN+rVV10 relaxation in a fixed cell, 2 runs (4 k-points, 4 steps): 25 s (72 atoms) and 49 s (71 atoms) on 16 vCPUs (Intel Xeon).", "r²SCAN+rVV10 single point, 4 runs (71 atoms): from 19 s (4 k-points) to 2.6 min (4 k-points, spin-polarised) on 16 vCPUs, summing to 4.5 min.", "r²SCAN+rVV10 single point, 2 runs (12 atoms): 7 s (24 k-points) and 10 s (48 k-points) on 4 vCPUs (AMD EPYC).", "Together these used 1.7 vCPU-hours.", "Its runs, timed or not, include those on the perfect crystal, but not any shared ones behind its element's energy."]}}